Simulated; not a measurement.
{"formula": "CaIr2In9", "space_group": "P6/mmm", "property": "optical response and colour of a metal", "method": {"name": "r²SCAN", "program": "dft", "known_error": "In our tests on 21 metals, its reflectance near 633 nm missed the measured one by 4 percentage points in the median, but by 19 to 28 in copper, TiN and AuAl₂, and in an earlier test by 38 in VN."}, "notes": ["The spectrum is that of independent particles, without local fields or spin–orbit coupling. The free electrons' damping isn't calculated, but taken as 0.1 eV. The transitions between bands are smeared by 0.1 eV, and their lifetimes, which would smooth peaks and dips, are left out.", "A reflectance is a flat surface's at normal incidence, and the colour is that of its mirror reflection in daylight. They and ε are means over polarisations. The film is free-standing and has that mean ε, and the sunlight is AM1.5G. The sphere is far smaller than the wavelength, and a value for a range is a mean over photon energy.", "The lowest plasmon is taken as the first energy at which ε₁ rises through zero with an ε₂ under 2, or under 5 if that zero is sharp. The strongest peak of energy loss can lie far higher. Over 8 eV ε₁ often grazes zero, so the plasmon can be many eV wide, and another zero could have counted. Its energy hasn't been tested against measurement."], "structure": {"cell": {"a": 8.939, "c": 4.177}, "sites": [["Ca", "1a", 0, 0, 0], ["Ir", "2c", "1/3", "2/3", 0], ["In", "3f", 0.5, 0, 0], ["In", "6m", 0.2031, 0.4062, 0.5]], "relaxed_in": "r²SCAN", "starting_structure": "a guess, made by putting other elements into another crystal's structure, and relaxing or resizing it with learned potentials"}, "values": {"unscreened_plasma_energy_of_free_electrons_eV": 3.2, "least_unscreened_plasma_energy_over_polarisations_eV": 3.0, "polarisation_of_plasmon_and_onset": "along c", "lowest_plasmon_eV": 12.45, "interband_onset_eV": null, "reflectance_percent": {"450 nm": 62, "550 nm": 63, "633 nm": 63, "650 nm": 63}, "permittivity_at_633_nm": {"ε1": -2.6, "ε2": 35}, "interband_ε2": {"0.5 eV": 20, "0.75 eV": 23, "1 eV": 28, "1.25 eV": 34, "1.5 eV": 39, "2 eV": 33, "3 eV": 16, "5 eV": 6.5}, "plasmonic_quality_−ε1/ε2_at_633_nm": 0.07, "colour_CIELAB": {"L*": 83, "a*": 0, "b*": 1, "C*": 1}, "sunlight_absorbed_by_an_opaque_piece_percent": 40, "daylight_through_a_10_nm_film_percent": 14, "width_of_hyperbolic_range_eV": 0.0, "absorption_of_a_small_sphere_in_water_um2_per_um3": {"400 to 700 nm": 11, "700 to 1350 nm": 2.8}, "mean_interband_ε2_from_800_to_2500_nm": 29}, "ground_state": {"method": "r²SCAN", "program": "dft", "energy_above_hull_meV_per_atom": 46, "magnetic_order": "none"}, "notes_on_the_results": {"notes": ["The free electrons' plasma energy is 3.20 eV (3.0 across c and 3.6 along c). The plasmon is given for light polarised along c, where the crystal conducts best. That polarisation's ε₁ first rises through zero at 0.64 eV, but with an ε₂ of 16 that is too damped to count as a plasmon. The lowest zero that is sharp, or has little loss, is the plasmon at 12.45 eV.", "Up to 8 eV, the mean ε₂ of the transitions between bands has a local peak of 44 at 1.7 eV. For light polarised along c, the ε₂ of the transitions between bands is already over 1 at 0.3 eV, the lowest energy that is looked at, so no onset is given. A clear window, in which it stays under 1 just above the plasmon, is looked for only where the plasmon lies under 5 eV.", "At 633 nm, by axis, ε is −6.7 + 39i across c and 5.7 + 26i along c. Depending on the polarisation, it reflects 67% across c and 55% along c, a contrast of 12 points.", "The absorption of a small sphere of it in water has no strong, clear peak between 0.5 and 5 eV, but rises to 79 μm² per μm³ by 5 eV. The sphere's plasmon needs ε₁ near −3.5 and a small ε₂.", "From 1.79 eV to 2.65 eV, ε₁ is negative for one polarisation and positive for another, and that is the widest of several such stretches. But to count as hyperbolic it has to be larger in size than ε₂ in both, and no such range is 0.05 eV wide. Within that stretch it comes nearest at 2.03 eV, where ε is −8.0 + 36i across c and 5.6 + 26i along c."]}, "run_times": {"this_property": ["r²SCAN single point with independent-particle optics (12 atoms, 275 k-points, 178 bands, k·p interpolation between the k-points): 2.0 min on 4 vCPUs (Intel Xeon)."]}}